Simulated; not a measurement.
{"formula": "ThIr", "space_group": "Cmcm", "property": "Mössbauer parameters", "of": {"nucleus": "193Ir"}, "method": {"name": "r²SCAN", "program": "dft", "known_error": "These runs use's own PAW data, which differ from the ground state's."}, "notes": ["Spin–orbit coupling is left out, which can move the gradients at and beside Th and Ir. In our tests it moved some heavy elements' by next to nothing, and Bi's in Bi₂Se₃ by over half."], "caution": "The crystal's structure or ground state is in some doubt; see the notes after the results.", "structure": {"cell": {"a": 3.917, "b": 11.468, "c": 4.177}, "sites": [["Th", "4c", 0, 0.1365, 0.25], ["Ir", "4c", 0, 0.4018, 0.25]], "relaxed_in": "r²SCAN", "starting_structure": "a calculated one from the Materials Project"}, "values": {"sites": {"Ir": {"isomer_shift_mm_per_s": 2.66, "quadrupole_splitting_mm_per_s": -4.22, "Vzz_1e21_V_per_m2": -25.7, "asymmetry": 0.64, "Vzz_axis": "along b (towards a neighbouring Th)"}}}, "ground_state": {"method": "r²SCAN", "program": "dft", "energy_above_hull_meV_per_atom": 0, "magnetic_order": "none"}, "notes_on_the_results": {"notes": ["The parameters are for atoms at rest. Velocities are for the γ ray of 73 keV. The splitting has the sign of eQVzz, for the ground level's tabulated quadrupole moment Q of +751 mb (Stone, IAEA, INDC(NDS)-0833, 2021).", "By Löwdin's projections in the DFT code, Ir's d orbitals hold 8.03 electrons, and dxy + dx²−y² − (dxz + dyz)/2 − dz² is +0.02, with z along the axis of Vzz. These counts move charge from anions to cations, so they compare only between sites with like neighbours, and to about 0.03 electron. A positive imbalance makes Vzz more positive, but uneven p orbitals, which aren't counted, often outweigh it.", "The isomer shift is against Ir metal, from the density at the nucleus by a straight line that is fitted to the measured shifts of 7 sites. So few sites make the known error itself unsure, and five of them are complex ions, which we calculated in salts of our own choice.", "The remaining notes are on the crystal's structure and ground state.", "Learned potentials relaxed some other structures of this formula and put them higher, and DFT didn't calculate them, so one may still be lower."]}, "run_times": {"this_property": ["r²SCAN single point with electric field gradients (4 atoms, 11,172 k-points): 3.5 min on 4 vCPUs (Intel Xeon).", "r²SCAN single point with electric field gradients on a coarser k-mesh as a check (4 atoms, 4,200 k-points): 80 s on 4 vCPUs (Intel Xeon).", "r²SCAN single point (4 atoms, 2,112 k-points): 37 s on 4 vCPUs (AMD EPYC).", "Together these used 22 vCPU-minutes."]}}